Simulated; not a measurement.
{"formula": "Zr2GaC", "space_group": "P6_3/mmc", "property": "optical response and colour of a metal", "method": {"name": "r²SCAN", "program": "dft", "known_error": "In our tests on 21 metals, its reflectance near 633 nm missed the measured one by 4 percentage points in the median, but by 19 to 28 in copper, TiN and AuAl₂, and in an earlier test by 38 in VN."}, "notes": ["The spectrum is that of independent particles, without local fields or spin–orbit coupling. The free electrons' damping isn't calculated, but taken as 0.1 eV. The transitions between bands are smeared by 0.1 eV, and their lifetimes, which would smooth peaks and dips, are left out.", "A reflectance is a flat surface's at normal incidence, and the colour is that of its mirror reflection in daylight. They and ε are means over polarisations. The film is free-standing and has that mean ε, and the sunlight is AM1.5G. The sphere is far smaller than the wavelength, and a value for a range is a mean over photon energy.", "The lowest plasmon is taken as the first energy at which ε₁ rises through zero with an ε₂ under 2, or under 5 if that zero is sharp. The strongest peak of energy loss can lie far higher. Over 8 eV ε₁ often grazes zero, so the plasmon can be many eV wide, and another zero could have counted. Its energy hasn't been tested against measurement."], "structure": {"cell": {"a": 3.332, "c": 14.15}, "sites": [["Zr", "4f", "1/3", "2/3", 0.5894], ["Ga", "2c", "1/3", "2/3", 0.25], ["C", "2a", 0, 0, 0]], "relaxed_in": "r²SCAN", "starting_structure": "a calculated one, made by putting other elements into a structure from the Materials Project or the Crystallography Open Database and relaxing it with the learned potential PET-OMat"}, "values": {"unscreened_plasma_energy_of_free_electrons_eV": 3.96, "least_unscreened_plasma_energy_over_polarisations_eV": 1.95, "polarisation_of_plasmon_and_onset": "across c", "lowest_plasmon_eV": 14.23, "interband_onset_eV": null, "reflectance_percent": {"450 nm": 46, "550 nm": 45, "633 nm": 49, "650 nm": 50}, "permittivity_at_633_nm": {"ε1": 1.8, "ε2": 17}, "interband_ε2": {"0.5 eV": 27, "0.75 eV": 21, "1 eV": 20, "1.25 eV": 18, "1.5 eV": 20, "2 eV": 16, "3 eV": 12, "5 eV": 10}, "colour_CIELAB": {"L*": 74, "a*": 1, "b*": 0, "C*": 1}, "sunlight_absorbed_by_an_opaque_piece_percent": 49, "daylight_through_a_10_nm_film_percent": 29, "width_of_hyperbolic_range_eV": 0.0, "absorption_of_a_small_sphere_in_water_um2_per_um3": {"400 to 700 nm": 15, "700 to 1350 nm": 5.8}, "mean_interband_ε2_from_800_to_2500_nm": 21}, "ground_state": {"method": "r²SCAN", "program": "dft", "energy_above_hull_meV_per_atom": 38, "magnetic_order": "none"}, "notes_on_the_results": {"notes": ["The DFT code found the electrons' ground state again for the spectrum, with its own PAW datasets, at the structure that an earlier build had relaxed. The spectrum's ε₁ includes, at each photon energy, the part from the empty bands above those that are summed, and from the atoms' cores where their datasets allow that.", "The free electrons' plasma energy is 3.96 eV (4.6 across c and 1.9 along c). The plasmon is given for light polarised across c, where the crystal conducts best. That polarisation's ε₁ first rises through zero at 1.30 eV, but with an ε₂ of 19 that is too damped to count as a plasmon. The lowest zero that is sharp, or has little loss, is the plasmon at 14.23 eV.", "Up to 8 eV, the mean ε₂ of the transitions between bands has a local peak of 11 at 5.3 eV. For light polarised across c, the ε₂ of the transitions between bands is already over 1 at 0.3 eV, the lowest energy that is looked at, so no onset is given. A clear window, in which it stays under 1 just above the plasmon, is looked for only where the plasmon lies under 5 eV.", "At 633 nm, depending on the polarisation, it reflects 50% across c and 48% along c, a contrast of 2 points.", "The absorption of a small sphere of it in water has no strong, clear peak between 0.5 and 5 eV, but rises to 43 μm² per μm³ by 5 eV. The sphere's plasmon needs ε₁ near −3.5 and a small ε₂.", "From 0.32 eV to 1.29 eV, ε₁ is negative for one polarisation and positive for another, and that is the widest of several such stretches. But to count as hyperbolic it has to be larger in size than ε₂ in both, and no such range is 0.05 eV wide. Within that stretch it comes nearest at 0.84 eV, where ε is −9.2 + 24i across c and 7.7 + 20i along c.", "ε₁ only grazes zero at the plasmon of 14.23 eV, so a small change in ε₁ would remove that crossing. At energies just above the plasmon it stays under 0.01, and it turns negative again at 14.27 eV. Its widest positive stretch after that is from 16.67 eV to the spectrum's end, at 24.00 eV."]}, "run_times": {"this_property": ["r²SCAN single point with independent-particle optics (8 atoms, 507 k-points, 62 empty bands, k·p interpolation between the k-points): 33 s on 16 vCPUs (Intel Xeon)."]}}